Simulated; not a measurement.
{"property": "core-level binding energies and their shifts (XPS)", "surface": "bare InP(110)", "species": "MeOH (methanol), adsorbed whole. Its O is bonded to 1 In of the surface.", "structure_from": "r²SCAN+rVV10 in our DFT code relaxed it, after a search with a learned potential. It's the lowest structure found in which the adsorbate stays whole, and its reactions, which may lead lower, weren't searched for. In that functional it lies at -1.02 eV from the clean slab and the free adsorbate.", "series": ["Core levels after adsorption of water and the alcohols, ROH, on bare InP(110), changing the group R", "Core levels after adsorption of MeOH on the bare (110) faces of zinc-blende semiconductors, changing the compound"], "slab": "The slab was cut from the bulk crystal, with 5 atomic layers and a bare, relaxed back. The lowest 2 are held. Here its cell has 30 In, 30 P, C, O and 4 H in all, on 1.47 nm², which makes 0.68 of the added species per nm².", "definition": "A binding energy is the energy that takes one electron out of that atom's core shell, with the other electrons relaxed and the nuclei held, as in the main line of an X-ray photoelectron spectrum (XPS). It counts from the clean face's vacuum level, with the substrate's own lines held where they are on the clean face, as spectra are aligned in practice. A measured spectrum counts from the sample's Fermi level, and so lies several eV lower, so it's the distances between the lines here, the substrate's included, that compare with one. A shift is this line less the other, so that a positive one is a higher binding energy. Its initial-state part is the change in the depth of the shell's Kohn–Sham level without a hole, and its final-state part is the rest, which is negative where the hole is better screened. Satellites, multiplets and vibrations are left out.", "method": "Plane-wave PAW DFT in VASP 6.6.1, in r²SCAN, HSE06 and PBEsol, all on that one structure, with a cutoff of 450 eV, real-space projectors, Gaussian smearing of 0.05 eV, a shifted 2×2 mesh, and the Coulomb kernel cut off across the vacuum. The PAW files are In_d, P_GW, C, O and H. Each energy is the difference of two self-consistent total energies, with and without the hole (ΔSCF). The hole is spherical and has no spin, and the rest of the core is frozen. The runs have no spin. The electron leaves the slab. Our own classical correction turns the thin slab, with a hole in every cell, into a thick solid with one hole. It treats the hole as a charge in a layered dielectric (after Komsa and Pasquarello, Phys. Rev. Lett. 110, 095505, 2013), whose permittivity is the slab's own answer to a field in r²SCAN. With a hole the bands' fillings are held, with few or no empty bands, so VASP's warnings of too few bands and of their order are expected. The energy is minimised until a step gains under 3 meV, or for at most 16 steps (twice, if those still gain over 30), in PBEsol from the ground state's orbitals, and then in each other functional from the last one's. That aims at the state which grows out of the ground state, though where the hole pulls an empty level down, electrons can drift into it. HSE06 took one point of that mesh, plus r²SCAN's change from there to the whole mesh. Charges are Bader's, from critic2, and count the hole's own. They're only a rough guide to a shift, since a hole makes its atom's basin swell, and the border between two atoms of one element moves easily. So a species' gain of Bader electrons overstates what the hole draws from the slab, most of all where its atom is bonded to the surface. A bond here is a distance within about 0.4 Å of the sum of two covalent radii.", "scale": "The calculation gives only differences, so each functional is made to match one measured line of each element, which no shift depends on: O 1s at 539.9 eV in H2O gas (as given by Ozaki et al., 2016); C 1s at 290.84 eV in CH4 gas (as given by Wang and Chong, 2025); In 3d5/2 at 443.9 eV from the Fermi level in indium (as given by the X-Ray Data Booklet), with HSE06 made to match r²SCAN on InMe3 gas instead; P 2p3/2 at 137.04 eV in PH3 gas (our estimate from the 136.87 eV of Perry et al., 1974, on a later calibration). ", "known_errors": "Our lab check was on bare and ended faces of Si, Ge, diamond and SiC, small organic molecules on Si and Ge, and bare III–V faces. r²SCAN missed 31 measured shifts between two lines of one element in one sample by 0.12 eV on average, or 25% of their mean size (HSE06 by 0.12 eV and PBEsol by 0.14 eV), and by 0.6 at most, and had the right sign in 24 of the 25 of 0.2 eV or more. It missed 6 distances between lines of unlike elements by 0.17 eV on average, or 0.06% (HSE06 by 0.16 eV and PBEsol by 0.24 eV), and by 0.3 at most. In a change of those from one species or surface to another it missed by 0.23 eV, or 25% of the changes' mean size. That met our own marks. It had no case like this one, with such a species on this sort of substrate, so these values' errors may be larger. The scale of In is set in a metallic crystal, and carries over to other materials less well. On such scales r²SCAN's binding energies of gases were off from measurements by -0.1 to +0.1 eV for Sn, -1.2 to -0.3 eV for Ti, -1.1 to -0.3 eV for Cr, +0.3 to +0.4 eV for Fe and +0.2 to +0.9 eV for Co (at most 0.3%), and no other element was tested. A distance between such a line and another element's has that error too, and shifts between like compounds should be surer. On the molecules by which we chose the PAW files, r²SCAN's shifts differed on average from those of all-electron PySCF, whose whole core relaxes, by 0.03 eV for O (2%; 8 molecules; 0.05 eV in the final-state part alone), 0.05 eV for C (1%; 10 molecules; 0.03 eV in the final-state part alone), 0.04 eV for In (2%; 3 molecules; 0.08 eV in the final-state part alone) and 0.25 eV for P (7%; 6 molecules; 0.10 eV in the final-state part alone). In tests on a few insulators and semiconductors, a line moved by 0.03 eV on average and 0.16 at most with the holes twice as far apart, at the same coverage (21 holes, in PBEsol); by 0.03 eV on average and 0.10 at most with a thicker slab (9 holes, in PBEsol); by 0.01 eV on average and 0.08 at most with a finer k-mesh (15 holes, in PBEsol); by 0.03 eV on average and 0.13 at most with a cutoff of 600 eV and exact projectors (9 holes, in r²SCAN). Between our thin slabs of one compound, the distance of the substrate's own lines from each other varies by up to about 0.4 eV (0.7 in SrTiO₃). No shift of a surface species from a free molecule was checked against measurements, and such a one also has the error of the face's vacuum level. The lines are for this coverage, and include the field of the species in the other cells. In three PBEsol tests outside metals, a quarter of the coverage moved a line by 0.14 to 0.37 eV, or 14 to 27% of the species' change to the vacuum level. A line also depends on its structure: bonds 0.02 Å shorter moved one molecule's Hf 4f by 0.22 eV.", "substrate": {"about": "Its own lines are of a hole on one atom near the clean slab's middle, which is only 4 Å under its outermost atoms, moved by their initial-state shifts to the mean of that element's atoms there.", "binding_energy_eV": {"In 3d5/2": {"r²SCAN": 449.21, "HSE06": 449.18, "PBEsol": 449.12}, "P 2p3/2": {"r²SCAN": 133.32, "HSE06": 133.34, "PBEsol": 133.51}}, "electronic_permittivity_in_the_slab's_middle_in_r²SCAN": 10.0, "change_of_the_vacuum_level_from_the_clean_face's_in_r²SCAN_eV": -0.39}, "lines": [{"line": "O 1s", "atom": "O1", "which_is": "O in MeOH, bonded to H and C, and to In of the surface", "atoms_like_it_with_itself": 1, "bond_lengths_ang": {"H": [0.98], "C": [1.44], "surface In": [2.31]}, "height_over_the_clean_face's_outermost_heavy_atom_ang": 1.2, "binding_energy_eV": {"r²SCAN": 538.29, "HSE06": 538.28, "PBEsol": 538.24}, "shifts": [{"from": "free MeOH's O bonded to H and C", "eV": {"r²SCAN": -0.81, "HSE06": -0.82, "PBEsol": -0.94}, "initial-state_part_in_r²SCAN_eV": 1.91, "final-state_part_in_r²SCAN_eV": -2.72}], "in_r²SCAN": {"bader_charge_without_and_with_the_hole_e": [-1.21, -0.82], "species'_gain_of_bader_electrons_with_the_hole": 0.25, "correction_for_the_hole's_images_already_included_eV": 2.21}}, {"line": "C 1s", "atom": "C2", "which_is": "C in MeOH, bonded to 3 H and O", "atoms_like_it_with_itself": 1, "bond_lengths_ang": {"H": [1.09, 1.09, 1.09], "O": [1.44]}, "height_over_the_clean_face's_outermost_heavy_atom_ang": 2.3, "binding_energy_eV": {"r²SCAN": 291.68, "HSE06": 291.7, "PBEsol": 291.54}, "shifts": [{"from": "free MeOH's C bonded to 3 H and O", "eV": {"r²SCAN": -0.82, "HSE06": -0.82, "PBEsol": -0.94}, "initial-state_part_in_r²SCAN_eV": 1.06, "final-state_part_in_r²SCAN_eV": -1.88}], "in_r²SCAN": {"bader_charge_without_and_with_the_hole_e": [0.43, -0.6], "species'_gain_of_bader_electrons_with_the_hole": 0.19, "correction_for_the_hole's_images_already_included_eV": 2.4}}, {"line": "In 3d5/2", "atom": "In3", "which_is": "surface In bonded to 3 P, and to O of the species", "atoms_like_it_with_itself": 1, "bond_lengths_ang": {"P": [2.53, 2.53, 2.54], "species O": [2.31]}, "height_over_the_clean_face's_outermost_heavy_atom_ang": -0.5, "binding_energy_eV": {"r²SCAN": 449.33, "HSE06": 449.31, "PBEsol": 449.23}, "shifts": [{"from": "the substrate's own line", "eV": {"r²SCAN": 0.12, "HSE06": 0.13, "PBEsol": 0.11}, "initial-state_part_in_r²SCAN_eV": -0.15, "final-state_part_in_r²SCAN_eV": 0.27}], "in_r²SCAN": {"bader_charge_without_and_with_the_hole_e": [1.01, 1.18], "correction_for_the_hole's_images_already_included_eV": 1.97}}], "agreement_of_the_functionals": {"shifts_whose_sign_they_agree_on": 3, "shifts_whose_sign_they_disagree_on": 0, "their_mean_span": "0.09 eV, or 15% of the shifts' mean size"}, "clean_face's_top_atoms'_binding_energies_in_r²SCAN_eV": ["In bonded to 3 P, 0.7 Å deep: 449.51"], "structure": {"about": "In Å, with z along the outward normal. The atoms with lines are numbered, and the rest of the species and the slab's nearest atoms follow.", "cell_ang": [[12.486, 0.0, 0.0], [0.0, 11.772, 0.0], [0.0, 0.0, 22.0]], "atoms": ["O1 0.00 0.00 0.00", "C2 -0.86 -0.21 1.13", "In3 -0.32 1.58 -1.66", "H -1.26 0.76 1.41", "H -1.68 -0.89 0.87", "H -0.28 -0.62 1.96", "H 0.42 -0.84 -0.27", "P -0.37 -0.15 -3.50", "P 1.72 2.98 -1.16", "P -2.41 2.92 -1.12", "P 1.66 -2.89 -1.19", "P -2.47 -2.92 -1.18", "In 1.70 -1.63 -3.44"]}, "run_times": ["the ground state of a slab in VASP, in PBEsol and then r²SCAN, with its answer to a field (66 atoms): 1,102 s on 16 vCPUs (AMD EPYC).", "the ground state of a slab in VASP, in PBEsol and then r²SCAN and then HSE06 (66 atoms): 1,396 s on 16 vCPUs (AMD EPYC).", "a core hole of a slab in VASP, in PBEsol and then r²SCAN, 3 runs (66 atoms): 417 to 665 s each on 16 vCPUs (AMD EPYC, Intel Xeon).", "a core hole of a slab in VASP, in PBEsol and then r²SCAN and then HSE06, 3 runs (66 atoms): 957 to 1,119 s each on 16 vCPUs (AMD EPYC)."]}